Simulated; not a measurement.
{"formula": "LaBiRu2O7", "space_group": "Imma", "property": "band gap", "method": {"name": "HSE06, without phonons or spin–orbit coupling", "program": "dft", "known_error": "In our one test on a magnet of a 4d or 5d metal HSE06's gap was about 2 eV wider than the measured one, and in 44 magnetic insulators of 3d metals it missed by 0.7 eV on average."}, "notes": ["The least direct gap is taken within one spin.", "Spin–orbit coupling, which is left out, may narrow or close this gap.", "In our tests on 266 insulators with bismuth, it took 0.45 eV off the gap in the median, and up to 1.7.", "HSE06 with spin–orbit coupling isn't set up here for magnets.", "Coordinates of k are in the reciprocal axes of the conventional cell.", "The remaining notes are on the crystal's structure and ground state.", "Without a U, r²SCAN can turn an insulating oxide or halide with moments into a metal.", "The magnetic orders were compared without spin–orbit coupling, which is strong on Ru, and can change which is lowest.", "r²SCAN can give a metal moments that are too large, or that the real one lacks, and can choose the wrong order."], "caution": "Some of these results are doubtful; see the notes after them.", "values": {"band_gap_eV": 0.79, "gap_type": "indirect", "valence_top_at": "zone-boundary point k = (0, 0.5, 0.5)", "conduction_bottom_at": "Γ", "least_direct_gap_eV": 1.0, "least_direct_gap_at": "Γ", "band_gap_with_spin_orbit_eV": null}, "structure": {"cell": {"a": 7.311, "b": 7.422, "c": 10.391}, "sites": [["La", "4a", 0, 0, 0], ["Bi", "4c", 0.25, 0.25, 0.25], ["Ru", "4b", 0, 0, 0.5], ["Ru", "4d", 0.25, 0.25, 0.75], ["O", "4e", 0, 0.25, 0.127], ["O", "4e", 0, 0.25, 0.4245], ["O", "4e", 0, 0.25, 0.832], ["O", "16j", 0.1985, 0.0457, 0.6278]], "relaxed_in": "r²SCAN", "starting_structure": "a guess, made by putting other elements into another crystal's structure, and relaxing or resizing it with learned potentials"}, "ground_state": {"method": "r²SCAN", "program": "dft", "energy_above_hull_meV_per_atom": 15, "band_gap_eV": 0.0, "band_gap_with_spin_orbit_eV": 0.0, "magnetic_order": "ferrimagnetic", "kind_of_order_is_decided_in_this_method": false}, "notes_on_the_results": {"notes": ["Both edges belong to the majority spin.", "HSE06 can hold up moments and open a false gap in a compound of a 4d or 5d metal that is really a metal, as many ruthenates and molybdates are.", "The structure was relaxed as a metal's, since r²SCAN leaves it no gap."]}, "run_times": {"this_property": ["HSE06 single point with band energies, 2 runs (22 atoms, 4×4×4 k-mesh, spin-polarised): 2.5 min (bands at 3 k-points) and 3.6 min (bands at 4 k-points) on 16 vCPUs (AMD EPYC).", "PBEsol+U single point, 2 runs (22 atoms, 2×2×2 k-mesh, spin-polarised): 17 s each on 4 vCPUs (AMD EPYC).", "PBEsol+U search for the lowest filling of the orbitals (22 atoms, 2×2×2 k-mesh, spin-polarised, light settings): 5.7 min on 4 vCPUs (AMD EPYC).", "HSE06 single point with band energies (22 atoms, 4×4×4 k-mesh, bands at 3 k-points, spin-polarised): 4.6 min on 32 vCPUs (AMD EPYC).", "Together these used 4.5 vCPU-hours."]}}